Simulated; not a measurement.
{"formula": "SrSi6", "space_group": "Cmcm", "property": "Seebeck coefficient against doping and temperature", "of": {"carriers": "electrons"}, "method": {"name": "Boltzmann equation at a constant relaxation time, on HSE06's bands with spin–orbit coupling, as our own script fitted them to its levels and r²SCAN's", "program": "The DFT code and BoltzTraP2 26.3.1", "known_error": "In our tests on five undoped semimetals at 300 K, it had the wrong sign in two, and missed the measured coefficients by 8 to 79 μV/K, while it gave another, Fe₂VAl, a false gap of about 1 eV. In later tests with the DFT code on ScAs and WSi₂, whose bands overlap by over 1 eV, it had the right signs, and missed their small coefficients by up to 7 μV/K. Our only test on a doped crystal whose bands overlap by over 0.1 eV in r²SCAN was Cu₃SbSe₄, which is really a semiconductor, and there it missed measured coefficients by up to 370 μV/K."}, "notes": ["Each mass is that of one parabolic band with as many electrons and the same conductivity or Seebeck coefficient. Those are of the electrons alone, and count the undoped crystal's own among them. The Seebeck mass is null where no such band was found.", "The values without an axis are for grains of all orientations side by side.", "While one sign of carrier conducts, the coefficient depends on how the relaxation time changes with energy, and not on its length. The second set of values has scattering in proportion to the density of states, which in doped crystals missed measurements by more, nearly always falling short, and sometimes had the wrong sign. Among undoped semimetals it had the measured sign in CoSi, NbP, NbAs, TaAs and ScAs, but on r²SCAN's bands not in Fe₂VAl.", "Doping only moves the Fermi level in the static crystal's bands, which is crude at 10²¹ per cm³. Phonon drag and polarons are left out, and whether the crystal can be so doped or so heated isn't calculated."], "caution": "Some of these results are doubtful; see the notes after them.", "values": {"seebeck_coefficient_microvolt_per_K": null}, "structure": {"cell": {"a": 4.471, "b": 10.272, "c": 11.758}, "sites": [["Sr", "4c", 0, 0.227, 0.25], ["Si", "8f", 0, 0.0581, 0.6479], ["Si", "8f", 0, 0.2533, 0.5383], ["Si", "8f", 0, 0.4774, 0.5998]], "relaxed_in": "r²SCAN", "starting_structure": "a calculated one from the Materials Project"}, "ground_state": {"method": "r²SCAN", "program": "dft", "energy_above_hull_meV_per_atom": 105, "magnetic_order": "none"}, "notes_on_the_results": {"notes": ["The interpolation misses further points by about 14 meV, which is more than our check allows. So the figures are only a guide, and aren't counted as this crystal's values.", "The bands are r²SCAN's, corrected by a fit to HSE06's own levels at 69 k-points. Near the edges the fit misses a point that is left out of it by about 15 meV, on average.", "The bands have an overlap of 2.93 eV, against an overlap of 2.59 eV in r²SCAN with spin–orbit coupling. A narrow gap or an overlap can change much with the method, and these results with it.", "Within 0.3 eV of their bottom, the conduction bands have minima at a point near k = (0, 0, 0.39) (2 valleys), at a point near k = (0, 0.67, 0) (2 valleys, 0.03 eV higher), at Γ (one valley, 0.03 eV higher), at the zone-boundary point k = (0, 1, 0) (one valley, 0.13 eV higher) and further off at other points. Here k is in the reciprocal axes of the conventional cell. Valleys with a barrier of under 15 meV between them count as one.", "BoltzTraP2 interpolated the bands from 755 k-points that symmetry leaves distinct, and misses further points in and around the overlap by about 14 meV.", "If the real crystal has a gap, even HSE06 may leave it too narrow or closed, since the structure was relaxed without one, which can move the bonds that set it.", "The undoped crystal's own electrons and holes change the coefficient by 10 μV/K or more up to 10²¹ per cm³ at 300 K, up to 10²¹ at 600 K and up to 10²¹ at 900 K, and the second set's often at heavier doping and lower temperature too. Those values hang on the overlap, and on giving electrons and holes the same relaxation time.", "The undoped values hang on the overlap, and the coefficient above all on the assumption that electrons and holes have the same relaxation time. At 600 and 900 K the two sets disagree even in its sign, so the bands alone don't settle it.", "The highest power factor is sought among the dopings of 10¹⁷ to 10²¹ per cm³ that give the coefficient the carriers' own sign, and leave the Fermi level within 0.5 eV of the overlap. At 600 and 900 K it is still rising at one of those limits. At 300, 600 and 900 K its coefficient is under 100 μV/K in size, so the carriers' own conduction of heat would leave a poor thermoelectric."]}, "run_times": {"this_property": ["r²SCAN+SOC single point with band energies, 10 runs (14 atoms, 192 k-points): from 17 s (bands at 11 k-points) to 60 s (bands at 132 k-points) on 16 vCPUs (AMD EPYC), summing to 6.6 min.", "Gaussian-process model of a hybrid's correction to the bands, 4 runs: 1 to 2 s each on 4 vCPUs (Intel Xeon), summing to 5 s.", "HSE06+SOC single point with band energies, 3 runs (14 atoms, 24 k-points, light settings): from 88 s to 1.9 min (both of those: bands at 18 k-points) on 16 vCPUs (AMD EPYC), summing to 4.9 min.", "BoltzTraP2, band interpolation and Boltzmann transport (14 atoms, 22 bands, 755 irreducible k-points): 26 s on 4 vCPUs (Intel Xeon).", "BoltzTraP2, band interpolation and search for valleys (14 atoms, 22 bands, 755 irreducible k-points): 18 s on 4 vCPUs (Intel Xeon).", "Together these used 3.1 vCPU-hours."]}}